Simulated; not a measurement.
{"title": "Electromigration barriers: the Al adatom on Al3Sc(210)", "crystal": {"formula": "Al3Sc", "structure": "L12", "space group": "Pm-3m (221)", "r²SCAN conventional cell's edges in Å, and its angles": [4.087, 4.087, 4.087, 90.0, 90.0, 90.0]}, "face": "An ideal cut, bare and relaxed, with no search for a reconstruction or segregation. It has Al outermost. Of this plane's 2 ideal cuts it's the lowest in r²SCAN, at the exact composition. Those cuts are all between whole layers. A face with only part of its top layer wasn't among them, and can be lower.", "method": "Plane-wave PAW DFT, in a periodic slab of 88 atoms, 9.1 Å thick, with its lowest layers held, about 15 Å of vacuum and a dipole correction, at the perfect crystal's lattice at 0 K, with no spin–orbit coupling or zero-point energy. The learned potential PET-MAD proposed the starting structures, and gives none of the values. Structures and vibrations are r²SCAN's, without spin, with 0.25 eV of Gaussian smearing and k-points about 0.26 Å⁻¹ apart. Energies are single points on an interpolated mesh that is twice as fine, extrapolated from 0.15 eV of smearing to none, each with a search for lower electronic and magnetic states at 0.38 Å⁻¹. PBEsol and RPBE take those structures, scaled to their own volumes of the crystal. The smooth cutoff's middle is 360 eV in r²SCAN and 360 eV in the others. The vibrations of form 2 were run separately, in 3 minutes on an H100, and aren't among its listed runs.", "lab_check": "This method missed its lab check. The main method differed from 11 measured barriers of a metal's own adatom, on faces of Al, Cu, Ir, Rh and W, by 22% on average (9 too high), and gave no value for 1 more. Our limit for passing is 20%. Vacancies, formation energies and compounds' faces are unchecked.", "our_tests": "In r²SCAN, on pure metals, larger slabs moved 47 defects' easiest barriers on average by 5% of their mean size (0.29 eV at most, and 8 by over 10%), their formation energies by 10% (0.22 eV, and 22), and 39 activation energies by 4% (0.28 eV, and 7). Denser k-points moved barriers and activation energies by under 1% on average, and δD's prefactor by up to twofold. Compounds' faces weren't tested so. A search can miss a lower form or route. ", "about": "As this defect travels it carries 1 Al atom with it. A migration barrier is the highest saddle of the lowest route found on which the defect advances without end, over the lowest form that has the same atoms, which needn't lie on that route. How much it carries depends on its number too, so the activation energy adds its formation energy, with atoms taken from or given to the bulk. That is an effective energy at 300 °C, with the chemical potentials that the bulk's single defects set at the exact composition. δD is its number per area in equilibrium, with its vibrations' entropy, times its diffusion coefficient and an atom's volume, on a terrace with no steps or thermal expansion. Neither δD nor the activation energy is given where it forms for under 0.15 eV in this slab, since a face with so cheap a defect wouldn't stay as it was cut. Rates are from classical harmonic transition-state theory, with the forms in equilibrium with each other, and are poor for barriers under about 0.15 eV. All methods use r²SCAN's vibrations of all the free atoms, in which any mode under 1.0 THz counts as that, but for a saddle's unstable one. Diffusion is that of a walk on the listed hops. A hop with no prefactor of its own takes that of r²SCAN's limiting one, and a form with no vibrations of its own takes the entropy of r²SCAN's lowest. The walk's count of parallel paths can be threefold off. The temperatures stand for a working chip, an accelerated test and the hottest step in making its wiring, at zero pressure. The current's force isn't calculated here. Lengths are in Å, volumes in Å³, charges in e and moments in μB. Bader charges are rough, and are left out where the program found their basins unstable.", "search": {"about": "The potential tried the extra atom's hops, alone and in exchange with a neighbour. The defect could have at most two further misplaced atoms or empty sites, within about 5 Å, and no deeper than 1.6 Å. It sought no saddle over 7 eV. r²SCAN screened the likely hops by single points, and refined the lowest routes by climbing-image elastic bands.", "on the potential": {"forms": 6, "elastic bands": 47}, "in r²SCAN": {"single points": 10, "relaxations": 3, "elastic bands": 3}}, "effective formation energy of its lowest form, eV": {"RPBE": -0.3}, "supercell": [[8.1733, -9.138, 0.0], [8.1733, 9.138, 0.0], [0.0, 0.0, 24.0]], "top layers of the clean face, in r²SCAN": {"Al": {"mean Bader charge": -0.32}, "Sc": {"mean Bader charge": 1.35}}, "forms, with energies over each method's lowest": [{"form": 1, "energy, eV": {"r²SCAN": 0.0, "PBEsol": 0.06, "RPBE": 0.0}, "in r²SCAN": {"parts": [{"part": "Al adatom", "height over the top": 0.4, "straight beneath": "no atom", "neighbours": {"Al": "1 at 2.60, 1 at 2.66, 1 at 2.70, 1 at 2.81", "Sc": "1 at 3.00"}, "Bader charge": -0.04}], "dumbbell": "Al and Al share Al's site, 2.81 Å apart.", "other atoms far off any site, with that distance": [["Al", 1.53]], "structure": {"elements, in order": "Al24Sc8Al45Sc12", "positions": [[8.1733, -6.3966, 6.5], [10.2166, -1.8276, 6.5], [2.0433, 0.9138, 7.4138], [8.1733, -0.9138, 8.3276], [10.2166, -5.4828, 8.3276], [10.2166, -2.7414, 9.2414], [4.0866, 2.7414, 6.5], [14.3032, -1.8276, 6.5], [6.13, 0.9138, 7.4138], [12.2599, -0.9138, 8.3276], [6.13, 3.6552, 8.3276], [6.13, 6.3966, 9.2414], [8.1733, 2.7414, 6.5], [2.0433, -1.8276, 6.5], [10.2166, 0.9138, 7.4138], [8.1733, 8.2242, 8.3276], [10.2166, 3.6552, 8.3276], [10.2166, 6.3966, 9.2414], [12.2599, 2.7414, 6.5], [6.13, -1.8276, 6.5], [14.3032, 0.9138, 7.4138], [4.0866, -0.9138, 8.3276], [6.13, -5.4828, 8.3276], [6.13, -2.7414, 9.2414], [8.1733, -3.6552, 7.4138], [8.1733, -7.3104, 9.2414], [12.2599, -3.6552, 7.4138], [4.0866, 1.8276, 9.2414], [8.1733, 5.4828, 7.4138], [8.1733, 1.8276, 9.2414], [4.0866, -3.6552, 7.4138], [12.2599, 1.8276, 9.2414], [8.1733, -4.5618, 10.2038], [2.0501, -0.0112, 10.1625], [10.2028, -6.3735, 11.0604], [8.1732, -8.2362, 11.9983], [10.2007, -3.6215, 12.0706], [10.228, -0.8787, 13.0228], [8.1732, -2.7385, 14.0565], [2.0894, 1.7828, 13.6362], [10.2521, -4.4097, 14.7978], [10.2555, -1.8216, 15.6341], [12.256, -4.5611, 10.1586], [6.1406, -0.0116, 10.1556], [6.1324, 2.7386, 11.0773], [4.124, 0.9042, 12.0277], [6.1305, 5.5121, 12.0484], [14.3088, -0.9186, 12.9687], [12.2774, -2.7323, 13.994], [6.1216, 1.9007, 13.9789], [6.1427, 4.6399, 14.8113], [4.0261, 2.9379, 15.5853], [14.3533, -1.892, 15.6099], [8.1733, 4.5728, 10.152], [10.206, -0.0115, 10.1556], [10.2141, 2.7385, 11.0773], [8.1733, 0.9211, 12.0617], [10.2161, 5.5121, 12.0484], [2.0378, -0.9188, 12.9686], [8.1734, 6.3871, 13.9501], [10.2249, 1.9006, 13.9791], [10.2041, 4.6398, 14.8115], [8.1732, 2.9097, 15.6022], [1.9935, -1.892, 15.61], [4.0905, -4.5611, 10.1586], [14.2964, -0.0112, 10.1624], [6.1438, -6.3734, 11.0604], [12.2226, 0.9042, 12.0277], [6.1458, -3.6216, 12.0706], [6.1184, -0.8787, 13.0228], [4.0691, -2.7323, 13.9939], [14.2571, 1.783, 13.6366], [6.0944, -4.4098, 14.7978], [12.3205, 2.9377, 15.5851], [6.0907, -1.8218, 15.634], [6.7661, -6.6592, 16.0452], [9.5806, -6.6598, 16.0447], [8.1733, -1.8199, 11.1448], [8.1733, -5.4875, 13.0059], [8.1733, -9.02, 14.8519], [12.2486, -1.8371, 11.1184], [4.1032, 3.6994, 12.8396], [4.0087, 0.0805, 14.9039], [8.1733, 7.2935, 11.0988], [8.1733, 3.6858, 12.8435], [8.1731, 0.0663, 14.9046], [4.098, -1.8371, 11.1183], [12.2433, 3.6993, 12.8395], [12.3379, 0.0803, 14.904]]}}}, {"form": 2, "energy, eV": {"r²SCAN": 0.06, "PBEsol": 0.0, "RPBE": 0.08}, "in r²SCAN": {"parts": [{"part": "Al adatom", "height over the top": 0.74, "straight beneath": "Al, 9.0 down", "neighbours": {"Al": "2 at 2.68, 1 at 2.72, 1 at 3.12", "Sc": "2 at 2.87"}}], "its vibrations' entropy over form 1's, in k": -0.2, "its share of these defects at 300 °C": 0.19}}, {"form": 3, "energy, eV": {"r²SCAN": 0.39, "PBEsol": 0.33, "RPBE": 0.32}, "in r²SCAN": {"parts": [{"part": "Al adatom", "height over the top": 0.62, "straight beneath": "Sc, 8.9 down", "neighbours": {"Al": "2 at 2.68, 4 at 2.74"}}]}}], "hops, with energies likewise": [{"hop": 1, "from form": 1, "to form": 2, "moves": ["Al goes 1.58 Å, from off the sites to Al's site", "Al goes 1.48 Å"], "saddle, eV": {"r²SCAN": 0.12, "PBEsol": 0.13, "RPBE": 0.11}, "r²SCAN Vineyard prefactor from form 1, THz": 3.4}, {"hop": 2, "from form": 2, "to form": 3, "moves": ["Al goes 4.74 Å"], "saddle, eV": {"r²SCAN": 1.4, "PBEsol": 1.31, "RPBE": 1.21}}, {"hop": 3, "from form": 3, "to form": 2, "moves": ["Al goes 3.25 Å, from Al's site to off the sites", "Al goes 2.85 Å, from off the sites to Al's site"], "saddle, eV": {"r²SCAN": 1.85, "PBEsol": 1.61, "RPBE": 1.6}, "r²SCAN Vineyard prefactor from form 1, THz": 32.0}], "directions": {"along [001]": {"the hops in one period of r²SCAN's route, each in some orientation and sense": [1, 1], "limiting hop": {"r²SCAN": 1, "PBEsol": 1, "RPBE": 1}, "migration barrier, eV": {"r²SCAN": 0.12, "PBEsol": 0.13, "RPBE": 0.11, "spread": "0.02 eV, or 18% of their mean size"}, "rates": {"r²SCAN unstable mode, i THz": 1.7, "r²SCAN Vineyard prefactor from form 1, in the fixed cell, THz": 3.4, "prefactor in a method with another limiting hop or lowest form, from r²SCAN's vibrations of those, as used, THz": {"PBEsol": 4.2}, "log10 of the passages over one such saddle each way, per second, over the number of defects in the lowest form": {"100 °C": {"r²SCAN": 10.9, "PBEsol": 10.9, "RPBE": 11.1, "spread": 0.2}, "300 °C": {"r²SCAN": 11.4, "PBEsol": 11.5, "RPBE": 11.6, "spread": 0.2}, "400 °C": {"r²SCAN": 11.6, "PBEsol": 11.7, "RPBE": 11.7, "spread": 0.1}}}, "log10 of the defect's own diffusion coefficient at 300 °C, in cm²/s": {"r²SCAN": -3.7, "PBEsol": -3.7, "RPBE": -3.6}, "limiting saddle, in r²SCAN": {"moving atoms": [{"element": "Al", "off the straight line": 0.21, "neighbours": {"Al": "1 at 2.60, 1 at 2.62, 1 at 2.69, 1 at 3.25", "Sc": "1 at 2.97, 1 at 3.02"}, "Bader charge": -0.34}, {"element": "Al", "off the straight line": 0.32, "neighbours": {"Al": "1 at 2.59, 2 at 2.62, 1 at 2.79", "Sc": "1 at 3.07, 1 at 3.19"}, "Bader charge": -0.22}], "structure": {"elements, in order": "Al24Sc8Al45Sc12", "positions": [[8.1733, -6.3966, 6.5], [10.2166, -1.8276, 6.5], [2.0433, 0.9138, 7.4138], [8.1733, -0.9138, 8.3276], [10.2166, -5.4828, 8.3276], [10.2166, -2.7414, 9.2414], [4.0866, 2.7414, 6.5], [14.3032, -1.8276, 6.5], [6.13, 0.9138, 7.4138], [12.2599, -0.9138, 8.3276], [6.13, 3.6552, 8.3276], [6.13, 6.3966, 9.2414], [8.1733, 2.7414, 6.5], [2.0433, -1.8276, 6.5], [10.2166, 0.9138, 7.4138], [8.1733, 8.2242, 8.3276], [10.2166, 3.6552, 8.3276], [10.2166, 6.3966, 9.2414], [12.2599, 2.7414, 6.5], [6.13, -1.8276, 6.5], [14.3032, 0.9138, 7.4138], [4.0866, -0.9138, 8.3276], [6.13, -5.4828, 8.3276], [6.13, -2.7414, 9.2414], [8.1733, -3.6552, 7.4138], [8.1733, -7.3104, 9.2414], [12.2599, -3.6552, 7.4138], [4.0866, 1.8276, 9.2414], [8.1733, 5.4828, 7.4138], [8.1733, 1.8276, 9.2414], [4.0866, -3.6552, 7.4138], [12.2599, 1.8276, 9.2414], [8.1735, -4.5603, 10.1818], [2.0452, -0.0104, 10.1641], [10.2105, -6.3654, 11.0382], [8.151, -8.237, 12.0074], [10.2096, -3.6228, 12.0823], [10.2189, -0.896, 13.0232], [8.166, -2.7554, 14.0291], [2.054, 1.7965, 13.6026], [10.2075, -4.5405, 14.8473], [10.2214, -1.9018, 15.6348], [12.2576, -4.5597, 10.1677], [6.14, -0.0105, 10.1561], [6.1322, 2.7393, 11.0792], [4.1172, 0.905, 12.0182], [6.1259, 5.5131, 12.0509], [14.3139, -0.8962, 12.9927], [12.2675, -2.7706, 14.0198], [6.144, 1.881, 13.9155], [6.1901, 4.6681, 14.8064], [4.3147, 2.9849, 15.6588], [14.3544, -1.8676, 15.6147], [8.1732, 4.5737, 10.1532], [10.2141, -0.0126, 10.1628], [10.2179, 2.7354, 11.0822], [8.1841, 0.9203, 12.0572], [10.2181, 5.5162, 12.0519], [2.0419, -0.918, 12.9629], [8.1863, 6.4052, 13.957], [10.2297, 1.9053, 13.9871], [10.2255, 4.6344, 14.8048], [8.1412, 2.8848, 15.592], [2.0293, -1.8939, 15.6078], [4.0875, -4.5629, 10.1554], [14.2949, -0.0131, 10.1583], [6.1322, -6.3947, 11.076], [12.2397, 0.9129, 12.047], [6.1384, -3.6201, 12.0498], [6.1159, -0.873, 13.0078], [4.0679, -2.7121, 13.9679], [14.2794, 1.8277, 13.8044], [6.0682, -4.4127, 14.7879], [12.4233, 2.8705, 15.5844], [6.0792, -1.8234, 15.6185], [7.612, -6.26, 15.7748], [10.0964, -6.9825, 16.1918], [8.1756, -1.8241, 11.1414], [8.1559, -5.4672, 12.907], [8.2185, -9.0275, 14.8736], [12.2536, -1.8313, 11.1362], [4.0994, 3.6847, 12.8562], [4.0106, 0.1207, 14.8939], [8.1656, 7.2952, 11.1035], [8.1786, 3.6943, 12.8443], [8.1815, 0.045, 14.9027], [4.0973, -1.839, 11.1086], [12.2564, 3.6986, 12.8486], [12.2735, 0.0297, 14.9006]]}}}, "across [001]": {"the hops in one period of r²SCAN's route, each in some orientation and sense": [3, 2], "limiting hop": {"r²SCAN": 3, "PBEsol": 3, "RPBE": 3}, "migration barrier, eV": {"r²SCAN": 1.85, "PBEsol": 1.61, "RPBE": 1.6, "spread": "0.26 eV, or 15% of their mean size"}, "form 1 isn't on this route, whose barrier from its own lowest form is, in eV": {"r²SCAN": 1.79, "PBEsol": 1.61, "RPBE": 1.52}, "rates": {"r²SCAN unstable mode, i THz": 3.3, "r²SCAN Vineyard prefactor from form 1, in the fixed cell, THz": 32.0, "prefactor in a method with another limiting hop or lowest form, from r²SCAN's vibrations of those, as used, THz": {"PBEsol": 40.0}, "log10 of the passages over one such saddle each way, per second, over the number of defects in the lowest form": {"100 °C": {"r²SCAN": -11.5, "PBEsol": -8.1, "RPBE": -8.1, "spread": 3.4}, "300 °C": {"r²SCAN": -2.8, "PBEsol": -0.5, "RPBE": -0.5, "spread": 2.3}, "400 °C": {"r²SCAN": -0.4, "PBEsol": 1.6, "RPBE": 1.6, "spread": 2.0}}}, "log10 of the defect's own diffusion coefficient at 300 °C, in cm²/s": {"r²SCAN": -16.7, "PBEsol": -14.5, "RPBE": -14.4}, "limiting saddle, in r²SCAN": {"moving atoms": [{"element": "Al", "off the straight line": 0.24, "neighbours": {"Sc": "1 at 2.66, 1 at 2.83", "Al": "1 at 2.70, 1 at 3.12, 1 at 3.14"}}, {"element": "Al", "off the straight line": 0.51, "neighbours": {"Al": "1 at 2.60, 1 at 2.70, 1 at 2.73, 1 at 2.75", "Sc": "1 at 3.01"}, "Bader charge": 0.07}], "structure": {"elements, in order": "Al24Sc8Al45Sc12", "positions": [[8.1733, -6.3966, 6.5], [10.2166, -1.8276, 6.5], [2.0433, 0.9138, 7.4138], [8.1733, -0.9138, 8.3276], [10.2166, -5.4828, 8.3276], [10.2166, -2.7414, 9.2414], [4.0866, 2.7414, 6.5], [14.3032, -1.8276, 6.5], [6.13, 0.9138, 7.4138], [12.2599, -0.9138, 8.3276], [6.13, 3.6552, 8.3276], [6.13, 6.3966, 9.2414], [8.1733, 2.7414, 6.5], [2.0433, -1.8276, 6.5], [10.2166, 0.9138, 7.4138], [8.1733, 8.2242, 8.3276], [10.2166, 3.6552, 8.3276], [10.2166, 6.3966, 9.2414], [12.2599, 2.7414, 6.5], [6.13, -1.8276, 6.5], [14.3032, 0.9138, 7.4138], [4.0866, -0.9138, 8.3276], [6.13, -5.4828, 8.3276], [6.13, -2.7414, 9.2414], [8.1733, -3.6552, 7.4138], [8.1733, -7.3104, 9.2414], [12.2599, -3.6552, 7.4138], [4.0866, 1.8276, 9.2414], [8.1733, 5.4828, 7.4138], [8.1733, 1.8276, 9.2414], [4.0866, -3.6552, 7.4138], [12.2599, 1.8276, 9.2414], [8.1765, -4.5553, 10.1331], [2.034, -0.0244, 10.1483], [10.2137, -6.4078, 11.0604], [8.1325, -8.2291, 12.0337], [10.243, -3.6531, 12.0026], [10.2764, -0.928, 12.9389], [8.272, -2.7597, 13.7255], [1.959, 1.9154, 13.8436], [10.1883, -4.5657, 14.742], [8.2342, -6.2817, 15.5694], [10.2506, -2.0526, 15.6412], [12.273, -4.5714, 10.1532], [6.1208, -0.0101, 10.1596], [6.1351, 2.7142, 11.068], [4.0802, 0.9008, 12.0055], [6.132, 5.4766, 12.0586], [14.3004, -0.9235, 13.0194], [12.2717, -2.8355, 13.975], [6.1385, 1.7661, 14.0092], [6.1362, 4.5419, 14.8381], [4.0513, 2.8006, 15.5838], [14.2967, -1.9757, 15.6471], [8.1788, 4.5687, 10.1633], [10.2334, -0.0097, 10.1537], [10.2307, 2.7401, 11.0885], [8.1712, 0.9069, 12.0373], [10.2131, 5.5003, 12.0739], [1.954, -0.9345, 12.9393], [8.1327, 6.3286, 13.9665], [10.2647, 1.8916, 13.8636], [10.1974, 4.5837, 14.8167], [8.2219, 2.7632, 15.5937], [1.9851, -1.97, 15.6088], [4.0796, -4.5568, 10.1657], [14.3012, -0.0096, 10.1572], [6.1192, -6.4013, 11.0767], [12.2942, 0.9267, 12.0475], [6.1449, -3.6054, 12.0402], [6.1244, -0.933, 13.115], [4.0818, -2.7401, 14.0444], [14.3104, 1.9039, 14.0176], [6.2264, -4.4564, 14.8285], [12.175, 2.8228, 15.583], [5.9661, -0.4369, 16.2078], [-0.5551, 6.5644, 16.2326], [8.1701, -1.8056, 11.0921], [8.1551, -5.4568, 12.7957], [8.1704, -9.1401, 14.8939], [12.2837, -1.8375, 11.128], [4.1071, 3.6204, 12.8437], [3.7966, 0.0664, 14.7488], [8.1459, 7.2935, 11.1115], [8.1577, 3.6397, 12.8513], [8.3972, -0.03, 14.8273], [4.0863, -1.8288, 11.1587], [12.3075, 3.7258, 12.885], [12.2495, -0.0178, 14.885]]}}}}, "for reference, copper's adatom on (111), calculated alike": {"migration barrier, eV": {"r²SCAN": 0.05, "PBEsol": 0.05, "RPBE": 0.05}, "activation energy, with its formation, eV": {"r²SCAN": 0.94, "PBEsol": 0.99, "RPBE": 0.75}}, "doubts": ["In r²SCAN the Al vacancy on (210) forms for under 0.15 eV, so in equilibrium this face wouldn't stay as it was cut.", "Some of these results are doubtful; see the notes after them."], "notes_on_the_results": {"doubts": ["In r²SCAN the Al adatom on (210) forms for under 0.15 eV, so in equilibrium this face wouldn't stay as it was cut.", "In r²SCAN the Sc adatom on (210) forms for under 0.15 eV, so in equilibrium this face wouldn't stay as it was cut."]}, "run_times": ["r²SCAN relaxation of the crystal, and its stresses in each functional, in the DFT code (4 atoms): 18 s on 16 vCPUs (AMD EPYC).", "r²SCAN relaxation of the clean face in the DFT code (22 atoms): 18 s on 16 vCPUs (AMD EPYC).", "r²SCAN relaxation (88 atoms): 27 s on 16 vCPUs (Intel Xeon 6975P-C).", "r²SCAN single point, with a search for lower electronic states, in the DFT code, 5 runs (88 to 89 atoms): 132 to 648 s each on 16 vCPUs (AMD EPYC, AMD EPYC 9755, AMD EPYC 9R45, Intel Xeon).", "PBEsol single point, with a search for lower electronic states, in the DFT code, 2 runs (88 to 89 atoms): 13 to 16 s each on one H100.", "RPBE single point, with a search for lower electronic states, in the DFT code, 2 runs (88 to 89 atoms): 15 s each on one H100.", "r²SCAN vibrations in the DFT code (88 atoms): 45 s on one H100.", "search for forms and paths on a learned potential (89 atoms): 660 s on 16 vCPUs (AMD EPYC).", "r²SCAN single points on proposed structures in the DFT code, 2 runs (89 atoms): 11 to 16 s each on one H100.", "r²SCAN relaxation, 3 runs (89 atoms): 11 to 12 s each on one H100.", "r²SCAN climbing-image elastic band in the DFT code, 3 runs (89 atoms): 21 to 27 s each on one H100.", "PBEsol single point, with a search for lower electronic states, in the DFT code, 5 runs (89 atoms): 87 to 240 s each on 16 vCPUs (AMD EPYC, Intel Xeon, Intel Xeon 6975P-C).", "RPBE single point, with a search for lower electronic states, in the DFT code, 5 runs (89 atoms): 67 to 156 s each on 16 vCPUs (AMD EPYC, Intel Xeon 6975P-C).", "r²SCAN single point, with a search for lower electronic states, in the DFT code, 2 runs (89 atoms): 16 to 18 s each on one H100.", "r²SCAN vibrations, for some of the atoms, in the DFT code, 11 runs (89 atoms): 51 to 76 s each on one H100."]}